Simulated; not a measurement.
{"film": "amorphous In–Zn oxide (In:Zn = 1:3)", "defect": "two H in an oxygen vacancy", "series": "Pairs of H in oxygen vacancies in amorphous In–Zn oxide (In:Zn = 1:3), from site to site", "method": "Plane-wave PAW DFT in our DFT code, at the one k-point (¼, ¼, ¼) and at the film's own fixed lattice. r²SCAN found the structures, with the middle of a smooth cutoff at 330 eV in the searches and then at 540 eV. HSE06, DD-PBE0 and HISS are single points at those structures, at 510 eV. DD-PBE0 has 1/ε∞ = 0.252 of exact exchange, by the film's calculated ε∞, and HISS is a double range-separated hybrid. An even number of electrons was relaxed without spin, and then tested for a lower magnetic state in r²SCAN, but in the hybrids only at saddles with a narrow gap. \"HSE06, relaxed\" is no single point, but has each structure converged again in HSE06. At each charge DFT relaxed starting structures about the site, and for a full shell that stayed there a learned potential proposed more. The lowest form at the site was taken, which needn't be the lowest in the cell. Where hops were searched, it then settled, step by step, into any lower minimum that it reaches with its electrons kept, either over less than 0.2 eV or, if that minimum is no hop away, by a way no higher than its lowest hop. Values are for the settled form unless they say otherwise. At charge 0 only forms with both H on metals were searched, and others may lie lower. At +2, which was searched less widely, the pair is H₂, or one H on metal with a hydroxyl near it. A formation energy has the Fermi level at the conduction edge, counts O from ½O₂ and H from ½H₂ at rest, and has Kumagai and Oba's correction for a charge's images. A level (q/q′) is the Fermi level at which those charges tie. Levels are counted from the same method's conduction edge in the perfect cell, with its atoms at rest, so a negative one is in the gap and a positive one in the band. That edge is at Γ, from a 2×2×2 mesh. Electrons that spread over more than a quarter of the atoms are the band's, and give no value. Atoms' shares and charges, lengths and harmonic wavenumbers are r²SCAN's. A free energy adds the ideal gas and three modes for each atom that comes or goes, and no other change in the film's vibrations or edges. To see whether the glass itself had relaxed, each full shell's form was undone, with any missing O put back in the best of up to 25 holes. A form one hop away wasn't, and may include such a gain. It's the end of one of the lowest few hops, and others may end lower. In, Ga and Zn count as bonded to O within 2.65, 2.35 and 2.5 Å, and to H within 2.45, 2.2 and 2.25. A bond to O is broken or made if it passes that by 0.15 Å on both sides. Coordinates are in Å from the O, the vacant site, the H or the middle of two H.", "film's_making": "The film is modelled by 7 cubic, periodic and stoichiometric cells of 153 atoms, with no surface and no hydrogen of their own. A learned potential cooled each from a melt, at 30 K/ps from 1,900 to 700 K, at no pressure. Most compositions were cooled more slowly, but those like this one then tend to crystallise. 3 more of this film's cells were dropped for beginning to crystallise. r²SCAN relaxed the cells to zero pressure, though a cube keeps a shear stress of about 1 GPa, and aged them: it put a vacancy (neutral, and +2) or a proton at each O, or a hydride beside each metal atom, relaxed, undid that and relaxed again, and kept any form that was over 0.04 eV lower with no O–O or metal–metal bond. A wider search can still find lower ones. A sputtered or ALD film isn't made so, and its structure may differ.", "known_errors": "At 34 sites r²SCAN's search was repeated with twice the effort and another seed. Of their 60 forms, 49 kept their energy within 0.05 eV. Seven came out lower, by up to 0.4 eV (about 30% of r²SCAN's gap), and four higher, by up to 0.75. Forms in five compositions were relaxed again in cells eight times as large, in r²SCAN at the lower cutoff and with no new search. Some bare vacancies then gave their electrons to the band, and fell by 0.4 to 1.5 eV (30% of r²SCAN's gap or more), so the small cell can hold forms that a film wouldn't. They were all three neutral ones whose filled level lay within 0.3 eV of the conduction edge, three of 13 from there to 0.7, and seven of nine at +1 within 0.6, but none of 13 deeper forms. With electrons kept at the defect, 39 levels moved by 0.05 eV (root mean square; 4% of that gap), and 81 formation energies by 0.06, but 20 others, in which more than five atoms move over 0.5 Å, by 0.18 (15%). At the same structures, 16 r²SCAN levels differed in VASP by 0.04 eV, and 40 formation energies by 0.07 (root mean squares; 3 and 5% of the gap). From each method's conduction edge, 29 levels lay on average 0.57 eV higher in r²SCAN than in the RPA with G₀W₀'s edge, and 0.40 higher in HSE06 (19 and 14% of G₀W₀'s gap). DD-PBE0's and HISS's differed from the RPA's by 2 and 5% of it (root mean squares), though their gaps are 17% wider.", "lab_check": "We found no measured thermodynamic level or formation energy of this defect in an amorphous film, so those and their trends with composition are unchecked. HSE06's gap of amorphous InGaZnO₄ is 21% under measured ones, and DD-PBE0's and HISS's are 8 to 9% over.", "cell": {"atoms": "In18 Zn54 O81", "side_Å": 12.46, "film's_density_g/cm³": 6.03}, "site": "cell 6, site 104 (Zn4), an O that was chosen at random, apart from its cell's others, but its defect then led to a lower form of the cell, in which it needn't be a typical one", "that_O_in_the_perfect_film": {"its_metals_(and_how_many_O_each_has)": "Zn at 1.95 Å (4 O), Zn at 1.97 Å (4 O), Zn at 1.98 Å (4 O), Zn at 2.02 Å (4 O)", "Bader_charge_e": -1.28, "electron's_potential_energy_over_the_mean_at_O_eV": -0.01, "atoms_within_3.5_Å_xyz": "O 0.00 0.00 0.00; Zn -0.83 -0.93 1.51; Zn -1.37 0.23 -1.40; Zn 0.33 1.92 0.40; Zn 1.41 -1.22 -0.79; O 2.14 -0.02 -2.01; O -2.75 1.15 -0.38; O 2.39 1.74 0.57; O 0.75 -1.15 2.71; O -1.96 -1.59 -1.82; O 0.04 2.16 2.34; O -2.23 0.16 2.36; O 0.86 -3.06 -0.68; O -0.61 1.27 -2.96; O 2.81 -1.70 0.62; Zn 1.41 -2.63 1.54; O -1.41 -2.85 1.12; Zn -1.08 -3.17 -0.91"}, "cell's_gap_eV": {"r²SCAN": 0.91, "HSE06": 2.01, "DD-PBE0": 2.72, "HISS": 2.9, "HSE06, relaxed": 2.07}, "calculated_static_permittivity_in_the_correction": 13.3, "charges": [{"charge": "+2", "starting_structures": "31", "hydrogen_is": "one H on metal and a hydroxyl", "hydrogen": [{"nearest_O_Å": 2.774, "its_metals": "Zn at 1.76 Å (3 O), Zn at 1.80 Å (3 O), Zn at 1.91 Å (3 O)", "other_H_Å": 3.375, "Bader_charge_e": -0.46}, {"nearest_O_Å": 0.993, "next_O_Å": 1.86, "between_those_O_Å": 2.83, "nearest_O's_metals": "Zn at 1.99 Å (4 O), Zn at 1.99 Å (3 O), Zn at 2.25 Å (4 O)", "other_H_Å": 3.375, "Bader_charge_e": 0.61}], "from_the_chosen_site_Å": 2.1, "film's_change": {"furthest_move": "Zn by 1.20 Å", "move_over_0.5_Å": "3 Zn and 2 O", "bonds_broken": "3 Zn–O", "bonds_made": "1 In–O and 2 Zn–O"}, "H's_wavenumbers_cm⁻¹": [3203, 1221, 1091, 978, 960, 683], "formation_energy_eV": {"r²SCAN": 1.85, "HSE06": 2.08, "DD-PBE0": 2.71, "HISS": 3.05, "HSE06, relaxed": 2.12}, "of_which_the_images'_correction_in_r²SCAN_eV": 0.45, "to_add_for_a_free_energy_eV": {"for its H, against 0.05 bar of H₂": {"100 °C": 0.74}, "note": "Those two gases can't be in equilibrium together. In H₂, water sets a far lower potential for O, which wasn't calculated."}}, {"charge": "+1", "starting_structures": "2, of which 1 gave electrons to the conduction band", "hydrogen_is": "two H on metals", "hydrogen": [{"nearest_O_Å": 2.907, "its_metals": "Zn at 1.70 Å (2 O), Zn at 1.71 Å (3 O)", "other_H_Å": 2.675, "Bader_charge_e": -0.44}, {"nearest_O_Å": 2.297, "its_metals": "Zn at 1.67 Å (2 O), Zn at 1.77 Å (4 O)", "other_H_Å": 2.675, "Bader_charge_e": -0.31}], "from_the_chosen_site_Å": 1.17, "film's_change": {"furthest_move": "O by 1.45 Å", "move_over_0.5_Å": "4 O and 3 Zn", "bonds_broken": "4 Zn–O", "bonds_made": "2 In–O and 3 Zn–O"}, "formation_energy_eV": {"r²SCAN": 4.79, "HSE06": 5.44, "DD-PBE0": 5.78, "HISS": 6.37}, "of_which_the_images'_correction_in_r²SCAN_eV": 0.1}, {"charge": "0", "starting_structures": "39", "hydrogen_is": "two H on metals", "hydrogen": [{"nearest_O_Å": 2.885, "its_metals": "Zn at 1.67 Å (3 O), Zn at 1.74 Å (2 O)", "other_H_Å": 2.65, "Bader_charge_e": -0.45}, {"nearest_O_Å": 2.376, "its_metals": "Zn at 1.59 Å (2 O), Zn at 1.89 Å (4 O)", "other_H_Å": 2.65, "Bader_charge_e": -0.44}], "from_the_chosen_site_Å": 1.08, "film's_change": {"furthest_move": "O by 1.52 Å", "move_over_0.5_Å": "4 O and 3 Zn", "bonds_broken": "4 Zn–O", "bonds_made": "2 In–O and 3 Zn–O"}, "atoms_within_3.5_Å_xyz": "Zn -1.00 -0.17 -0.04; H 0.18 -0.64 1.14; H -0.18 0.64 -1.14; Zn 1.84 -1.65 -0.07; O 2.39 -0.11 -0.90; O -1.67 -1.90 -0.72; O -2.42 0.91 0.73; Zn 1.04 0.13 -2.49; Zn -0.51 -1.12 2.58; Zn 2.85 1.74 -0.24; Zn 0.77 2.91 1.77", "H's_wavenumbers_cm⁻¹": [1729, 1457, 1045, 664, 572, 472], "formation_energy_eV": {"r²SCAN": 3.76, "HSE06": 3.72, "DD-PBE0": 3.72, "HISS": 4.02, "HSE06, relaxed": 3.71}, "to_add_for_a_free_energy_eV": {"note": "Those two gases can't be in equilibrium together. In H₂, water sets a far lower potential for O, which wasn't calculated."}}], "level_(+2/0)_from_the_conduction_edge_eV": {"r²SCAN": 0.95, "HSE06": 0.82, "DD-PBE0": 0.51, "HISS": 0.49, "HSE06, relaxed": 0.8}, "stable_charge_at_the_conduction_edge,_before_any_hop": {"r²SCAN": "+2", "HSE06": "+2", "DD-PBE0": "+2", "HISS": "+2", "HSE06, relaxed": "+2"}, "those_methods_agree_on_it": true, "notes": ["Adding this defect and undoing it lowered the cell by 0.75 eV in r²SCAN, so the search began again from the lower cell, in which the chosen O may have moved, and all values are counted from that.", "At charge +1, in relaxed HSE06, the electrons lie in the conduction band, so there is no value.", "At charge +1, the program warns of gap_may_close in relaxed HSE06.", "At charge +1, relaxing in HSE06 led to another structure, with a move of 1.2 Å, so that has no value.", "At charge 0, the film doesn't go back once the defect is undone, but in r²SCAN stays 0.26 eV over where it began."], "note_on_the_runs": "A run of rough relaxations has up to four, with the time of all and the steps of the longest.", "run_times": ["rough r²SCAN relaxations of a search, in our DFT code, 116 runs (153 to 154 atoms): 34 to 730 s each on 8 vCPUs (AMD EPYC, Intel Xeon).", "relaxations with a learned potential, and not DFT, 8 runs (154 atoms): 3 to 6 s each on one shared H100.", "r²SCAN relaxation and single point, in our DFT code, 9 runs (153 to 154 atoms): 114 to 250 s each on 8 vCPUs (AMD EPYC).", "single points in HSE06, DD-PBE0, HISS, with the search for lower states, in our DFT code, 4 runs (153 to 154 atoms): 33 to 95 s each on one H200.", "HSE06 relaxation and single point, in our DFT code, 4 runs (153 to 154 atoms): 17 to 51 s each on one H200.", "r²SCAN force constants by finite differences, in our DFT code, 3 runs (153 to 154 atoms): 231 to 537 s each on 8 vCPUs (AMD EPYC, Intel Xeon).", "the molecule O₂ in each method, in our DFT code (2 atoms): 72 s on one H200.", "the molecule H₂ in each method, in our DFT code (2 atoms): 55 s on one H200.", "single points in r²SCAN, HSE06, DD-PBE0, HISS, with the search for lower states, in our DFT code (153 atoms): 94 s on one H200.", "single points in HSE06, with the search for lower states, in our DFT code (153 atoms): 30 s on one H200."]}